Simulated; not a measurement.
{"material": "amorphous Ge₄₁As₂₀Te₃₉", "nominal_atomic_percent": {"As": 20.0, "Ge": 41.0, "Te": 39.0}, "how_its_cells_were_made": "A learned potential (a NEP) cooled 6 melts of about 100 atoms (starting temperature 1200 K) at 0.7 K/ps, under 0.3 GPa, and another, PET-MAD, annealed them. VASP, in r²SCAN+rVV10 without spin, then relaxed each glass's atoms and volume at 0 K. The melts were cooled under a load, which was chosen to bring six trial glasses near their measured densities. So fast a quench leaves more disorder than a real glass has, and the composition may really crystallise or unmix.", "cell": "Number 1 of 6. One cell's values scatter about the glass's.", "atoms_in_the_cell": {"As": 20, "Ge": 41, "Te": 39}, "structure": {"method": "A learned potential's quench, last relaxed in r²SCAN+rVV10 by our DFT code.", "cubic_cell_side_angstrom": 14.316, "positions_angstrom": {"As": [[0.68, 8.86, 1.83], [3.57, 3.45, 11.52], [0.33, 5.09, 2.95], [9.36, 2.26, 3.12], [11.06, 3.99, 2.7], [2.16, 0.4, 5.3], [13.44, 7.31, 10.64], [9.86, 8.12, 11.07], [7.13, 13.97, 0.16], [1.06, 4.97, 0.6], [9.46, 7.27, 8.76], [7.41, 12.56, 12.47], [13.58, 8.86, 7.55], [2.53, 4.08, 3.79], [2.11, 8.6, 13.09], [7.91, 3.35, 1.37], [9.64, 5.08, 0.94], [7.59, 2.31, 11.42], [2.94, 6.5, 12.2], [0.71, 7.4, 3.81]], "Ge": [[7.61, 7.94, 12.3], [4.03, 1.0, 12.15], [1.57, 2.64, 6.21], [4.55, 0.24, 6.13], [1.24, 13.67, 0.4], [0.48, 7.28, 0.04], [12.72, 9.96, 1.73], [4.23, 7.7, 10.47], [12.74, 0.01, 6.88], [3.28, 3.6, 9.07], [3.69, 10.34, 4.1], [5.0, 4.45, 4.94], [3.32, 4.78, 1.56], [2.32, 1.65, 3.24], [3.52, 12.63, 1.16], [12.83, 13.82, 2.88], [4.22, 0.72, 2.0], [0.78, 9.04, 11.07], [6.82, 14.29, 10.73], [10.37, 5.51, 4.48], [6.8, 7.57, 4.15], [13.6, 2.68, 9.56], [0.97, 5.76, 10.81], [12.31, 3.91, 7.73], [10.66, 0.52, 1.92], [9.39, 10.48, 10.48], [13.23, 11.07, 8.62], [5.89, 4.23, 11.42], [8.28, 1.79, 13.78], [5.75, 9.4, 11.4], [6.85, 12.11, 4.65], [8.41, 7.11, 2.05], [10.37, 9.47, 5.1], [11.01, 5.43, 9.34], [3.17, 7.85, 3.9], [11.71, 11.43, 4.16], [11.12, 8.53, 7.32], [12.77, 6.99, 13.03], [11.88, 4.64, 13.48], [9.81, 1.52, 10.03], [2.68, 12.18, 10.83]], "Te": [[4.51, 2.78, 0.28], [2.57, 9.3, 9.11], [8.22, 14.19, 8.54], [5.08, 2.95, 7.2], [14.15, 3.63, 12.03], [12.32, 0.35, 9.51], [13.78, 10.03, 5.21], [4.49, 7.14, 1.67], [4.62, 11.49, 6.27], [7.99, 5.58, 5.6], [13.15, 12.44, 0.49], [6.96, 10.6, 9.44], [10.02, 12.53, 11.98], [9.98, 4.67, 11.6], [13.66, 11.22, 11.19], [4.4, 6.88, 6.07], [4.45, 14.08, 9.68], [4.42, 11.3, 12.8], [5.69, 10.89, 2.51], [9.79, 3.18, 7.87], [6.0, 0.78, 3.91], [1.66, 5.53, 8.32], [10.86, 7.76, 3.13], [1.45, 0.07, 12.17], [0.48, 12.76, 7.23], [12.43, 5.97, 6.05], [7.88, 9.06, 0.32], [7.85, 9.6, 5.68], [1.87, 11.93, 3.14], [0.18, 1.53, 1.67], [6.62, 5.74, 13.43], [1.54, 1.61, 8.75], [10.61, 13.56, 5.62], [11.48, 9.06, 13.85], [10.85, 1.27, 13.72], [13.24, 2.19, 5.58], [5.96, 5.99, 9.38], [8.95, 12.82, 1.67], [10.54, 11.15, 8.2]]}}, "density": {"method": "The volume that VASP's r²SCAN+rVV10 gave after the learned potential's quench.", "known_error": "It was about 4% under the measured density in 32 chalcogenide glasses and films.", "g_per_cm3": 5.35}, "thermal_conductivity": {"method": "Calculated by the harmonic theory of Allen and Feldman, in r²SCAN+rVV10 without spin, by our plane-wave PAW DFT code. That relaxed the cell's atoms again at its volume, to 0.003 eV/Å, and found its force constants by perturbation theory, at 300 eV and Γ. They were interpolated to 4×4×4 wavevectors. The long-ranged forces of the Born charges are left out in this cell, where the filled and empty levels at that k-point, which may be a defect's, lie within 0.5 eV, and the levels there are smeared by 0.05 eV. A mode's diffusivity sums its couplings to the others by the heat flux, and we gave that sum's delta function a Gaussian's standard deviation of 0.38 meV, which is four spacings of the lower half of the modes. The modes have Bose–Einstein statistics, and the structure is frozen at every temperature. Anharmonicity, the long free paths of sound waves, any electrons' heat and a film's interfaces are left out.", "known_error": "It usually reads low, and it failed its check on changes. For about 35 chalcogenide glasses and films at room temperature, it gave a median of about 0.75 of the measured value, and 0.6 to 1.15 for eight in ten. Most bulk selenides read about 0.7, as did Ge₂Sb₂Te₅, the best-measured film, while one laboratory's films and two Te-rich glasses mostly read high. It followed the changes among bulk Ge–Ga–Se glasses, but among like tellurides it did worse than assuming none. Other temperatures are unchecked, and many such glasses soften or crystallise below 600 K.", "at_300_k_w_per_m_k": 0.157, "along_x_y_and_z_at_300_k_w_per_m_k": [0.146, 0.182, 0.143], "by_temperature_w_per_m_k": {"100 K": 0.144, "150 K": 0.152, "200 K": 0.155, "250 K": 0.156, "300 K": 0.157, "400 K": 0.158, "500 K": 0.158, "600 K": 0.159}}, "run_times": ["r²SCAN+rVV10 relaxation, perturbation theory and Allen–Feldman sums in our DFT code (100 atoms): 1,057 s on 16 vCPUs (AMD EPYC)."]}